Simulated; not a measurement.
{"defect": "a vacancy of Si", "place": "2.2 Å into the Si₀.₅Ge₀.₅ from interface 1, strained Si₀.₅Ge₀.₅(001) under SiO₂", "stack": "SiO₂ on strained Si₀.₅Ge₀.₅(001)", "series": ["the Si vacancy in a stack of SiO₂ on strained Si₀.₅Ge₀.₅(001), by its depth at interface 1, strained Si₀.₅Ge₀.₅(001) under SiO₂"], "model": "The clean cell has 208 atoms and is 10.9 × 10.9 Å in the plane. It repeats 18 Å of Si₀.₅Ge₀.₅ and 12 Å of amorphous SiO₂, with no vacuum. In the plane the Si₀.₅Ge₀.₅ has r²SCAN's lattice constant of Si (a = 5.444 Å). The alloy is ordered, but its atoms that bond to the film's anions are all Si, and so are those that bear H. Its band edges are those of a 16-atom cell, which in r²SCAN lay within 0.06 eV (about 10% of the gap) of the mean of six random 64-atom ones. The film is one small, fully bonded network of about 2.2 g/cm³, which stands in for the glass. The channel's atoms with one, two and three bonds to O number 2, 5 and 2 at interface 1, and 2, 5 and 0 at interface 2. The cell has the bonds of a model of SiO₂ on Si(001). That is one of 48 networks that were annealed by switching bonds under a model of springs, with six H atoms on chosen sorts of site. The learned potential PET-MAD relaxed the lowest, and r²SCAN chose among eight for a low energy, a clean gap, a small field in the channel and a usual density. The cell was aged until 47 anneals and pushes with PET-MAD proposed nothing that r²SCAN put 0.01 eV lower. r²SCAN then relaxed its atoms and its period. A real interface has many local structures, and this is only one. The disorder of so small a cell leaves a built-in field of about 0.5 V/nm in the film, in HSE06, which shifts its levels with depth.", "method": "Plane-wave PAW DFT in our DFT code, with waves that fade out about a cutoff of 510 eV and end at 561, the one k-point (¼, ¼, ¼) and 0.01 eV of Gaussian smearing. The meta-GGA r²SCAN and the screened hybrid HSE06 each relaxed all the atoms, at a fixed lattice. The learned potential PET-MAD, which knows no charge, relaxed 72 starts near this site and proposed 31 forms. Rough neutral single points, and then the relaxed states' orbitals, suggested which charges could be stable with the Fermi level between about -0.2 and 1.1 eV on HSE06's scale below. No charge past ±4 was tried, nor past ±2 in a cell that differs from the clean one only by an O atom or an added H. r²SCAN relaxed the likeliest forms, and some that were built by rule, with the charge +2, +1, 0, −1, −2, −3 or −4. In each charge that it held, it also relaxed any new form among the lowest two that another learned potential found from those forms and 32 or more distortions. That search had two rounds, whose starts and forms are counted together, repeats included. The second had more and other distortions, and handed up to twice as many forms to r²SCAN. HSE06 relaxed the lowest of them and further starts, with the charge 0, −1 or −2. Each charge's lowest state was then solved again, in every functional, with a free spin and a search for lower electronic states. A charge counts only if it stays at the defect. Its periodic images are removed by this study's own solution of Komsa and Pasquarello's model, with a Gaussian charge and a fitted dipole between layers of calculated permittivity, lined up at the far atoms. As a check, HSE06 relaxed each state again in a cell of twice the area, without that search. A layer's band edges are calculated apart, in the same functional on a k-mesh, and lined up by the potential at its inner atoms. They are the bulk material's, and lack a thin layer's confinement, though a monolayer's are those of the lone sheet. A crystal's have r²SCAN's shift from spin–orbit coupling, which nothing else has, and a glass's lie in the tails of its bands. No energy has vibrations or temperature.", "known_errors": "Against 10 measured levels of dangling bonds at Si and SiC under SiO₂, HSE06 was 0.58 eV off on average (28% of the gap). That failed our check, as it did no better between like cases than predicting no change. On Si its +1/0 levels were on average 0.31 eV too low (28%), and its 0/−1 levels 0.13 eV too high (12%). On SiC those of a C adatom over a second-layer C, which may not be the measured centre, were 2.01 eV too high (62%). Against 46 measured levels of main-group defects in bulk crystals, placed in the middle of such stacks' channels, HSE06 gave a value for 43, and was 0.13 eV off on average (7% of the gap). That missed our marks, but beat predicting no change between like cases. Against 24 measured levels of transition metals placed likewise, HSE06 was 0.18 eV off on average (13% of the gap). That passed our check. Against 9 measured levels in insulators, which are less surely assigned, HSE06 gave a value for 7, and was 0.54 eV off on average (8% of the insulator's calculated gap), mostly too low. That missed our marks, but beat predicting no change between like cases. Against 36 measured valence offsets at insulators, HSE06 was 0.73 eV off on average (36% of their size), mostly too low. That missed our marks, but beat predicting no change between like cases. HSE06's isotropic hyperfine couplings were a median of 22% from 9 measured ones. That missed our marks, but beat predicting no change between like cases. This stack's HSE06 barrier for electrons from Si₀.₅Ge₀.₅ into amorphous SiO₂, as a mean over its interfaces, is 0.70 eV (23%) under one laboratory's measurement. A 4×4 k-mesh moved r²SCAN's formation energies of seven defects by up to 0.03 eV (about 1%) in a stack on Si that is 12 Å wide, and a Si vacancy's by 0.18 eV (about 5%) in one of 11 Å. The search for forms had one round unless the method says two, and it can miss a lower one, above all in a glass. After one round, a harder search put some charge over 0.1 eV lower in r²SCAN in 18 of 70 random defects, by 0.55 eV on average (19% of those formation energies) and up to 1.3. After two, a third round did so in 8 of 50 others, by 0.47 eV on average (23% of those formation energies) and up to 1.0. A state with fewer than two unpaired electrons had our DFT code's light search for lower electronic states, and its standard one lowered none of 180 such states. In 139 defects, VASP's r²SCAN levels on the same structures differed by 0.02 eV on average (0.8% of the first layer's HSE06 gap).", "notes": ["A cell of twice the area moves HSE06's energy of charge 0 by +0.28 eV, so the values aren't converged to better than that."], "conventions": "Edges, levels and orbitals count from each functional's own valence edge of Si₀.₅Ge₀.₅, where that layer comes nearest to the defect. A formation energy has the Fermi level there, and exchanges atoms with Si. A solid element has its r²SCAN structure, a dense k-mesh, and no spin unless it's Cr, Mn, Fe, Co or Ni. Atoms keep their numbers in the clean stack. The near atoms' places count from the defect's centre, with z across the layers. Each is at its periodic image nearest that, so a bond may cross the cell's edge. An IAO charge is an atom's charge in our DFT code's intrinsic atomic orbitals. A distortion includes any shift of whole layers against each other, which so small a cell can exaggerate.", "the_site_in_the_clean_stack_in_HSE06": {"atoms": [{"atom": "Si96", "bonds_angstrom": ["Si 2.306", "Si 2.344", "Ge 2.394", "Ge 2.400"], "bond_angles_degrees": [100.0, 105.0, 109.7, 111.1, 114.0, 116.2], "iao_charge": -0.06}], "distances_between_its_neighbours_angstrom": [3.6, 3.69, 3.88, 3.91, 3.95, 4.07]}, "band_edges_eV": {"HSE06": {"Si₀.₅Ge₀.₅": {"valence": 0.0, "conduction": 0.74}, "amorphous SiO₂": {"valence": -3.99, "conduction": 3.49}}, "HISS": {"Si₀.₅Ge₀.₅": {"valence": 0.0, "conduction": 0.98}, "amorphous SiO₂": {"valence": -4.53, "conduction": 4.02}}, "TASK": {"Si₀.₅Ge₀.₅": {"valence": 0.0, "conduction": 0.72}, "amorphous SiO₂": {"valence": -3.8, "conduction": 4.7}}, "r²SCAN": {"Si₀.₅Ge₀.₅": {"valence": 0.0, "conduction": 0.42}, "amorphous SiO₂": {"valence": -3.37, "conduction": 2.99}}, "G₀W₀ from HSE06, in the bulk crystal, on HSE06's scale, with no like correction to the defect's levels": {"known_error": "G₀W₀'s edges aren't shown to be better than the hybrids'. It has no vertex terms or vibrations, its gap of Si is 1.41 eV, or 26% over the 1.12 measured at room temperature, and a start from r²SCAN made seven crystals' gaps 6 to 15% narrower.", "Si₀.₅Ge₀.₅": {"valence": -0.55, "conduction": 0.43}}}, "lowest held charges as the Fermi level rises through the gap of Si₀.₅Ge₀.₅": {"HSE06": ["0", "−1", "−2"], "HISS": ["0", "−1", "−2"], "TASK": ["0", "−1", "−2"], "r²SCAN": ["0", "−1"]}, "charge_transition_levels": [{"charges": "0/−1", "eV": {"HSE06": 0.31, "HISS": 0.46, "TASK": 0.16, "r²SCAN": 0.14}, "against Si₀.₅Ge₀.₅": {"in the gap": ["HSE06", "HISS", "TASK", "r²SCAN"]}, "in_HSE06": {"both_charges_can_be_the_lowest": true, "mass_weighted_distortion_angstrom_root_u": 2.7, "from the edges of Si₀.₅Ge₀.₅, eV": {"over_valence": 0.31, "under_conduction": 0.43}, "from the edges of amorphous SiO₂, eV": {"over_valence": 4.29, "under_conduction": 3.18}, "at the fixed atoms of charge 0": {"vertical_level_eV": 0.46, "relaxation_energy_eV": 0.15}, "at the fixed atoms of charge −1": {"vertical_level_eV": 0.16, "relaxation_energy_eV": 0.14}, "eV in a cell of twice the area": 0.17}}, {"charges": "−1/−2", "eV": {"HSE06": 0.68, "HISS": 0.95, "TASK": 0.54, "r²SCAN": 0.5}, "against Si₀.₅Ge₀.₅": {"in the gap": ["HSE06", "HISS", "TASK"], "over the conduction edge": ["r²SCAN"]}, "in_HSE06": {"both_charges_can_be_the_lowest": true, "from the edges of Si₀.₅Ge₀.₅, eV": {"over_valence": 0.68, "under_conduction": 0.05}, "from the edges of amorphous SiO₂, eV": {"over_valence": 4.67, "under_conduction": 2.8}, "at the fixed atoms of charge −1": {"vertical_level_eV": 0.88}, "at the fixed atoms of charge −2": {"vertical_level_eV": 0.36, "relaxation_energy_eV": 0.32}, "eV in a cell of twice the area": 0.57}}], "U = E(q+1) + E(q−1) − 2E(q), in eV, by q": {"−1": {"HSE06": 0.37, "HISS": 0.49, "TASK": 0.37, "r²SCAN": 0.36}}, "charge_states": [{"charge": "0", "formation_energy_eV": {"HSE06": 1.89, "HISS": 2.32, "r²SCAN": 1.8}, "in_HSE06": {"net_spin_moment_mu_B": 0, "atoms": [{"atom": "Si104", "bonds_angstrom": {"O196": 1.644, "O144": 1.662, "Si89": 2.486, "Ge103": 2.582}, "bond_angles_degrees": [93.5, 94.2, 103.0, 107.2, 108.2, 146.9], "iao_charge": 1.01, "iao_charge_in_the_clean_stack": 1.02}, {"atom": "Si87", "bonds_angstrom": {"Si78": 2.331, "Ge79": 2.359, "Ge93": 2.494}, "bond_angles_degrees": [102.9, 104.8, 108.6], "iao_charge": -0.01, "iao_charge_in_the_clean_stack": 0.04}, {"atom": "Ge103", "bonds_angstrom": {"Si105": 2.399, "Si125": 2.475, "Si104": 2.582, "Ge95": 2.625}, "bond_angles_degrees": [100.8, 102.0, 103.7, 106.1, 106.5, 133.3], "iao_charge": -0.28, "iao_charge_in_the_clean_stack": -0.24}, {"atom": "Ge88", "bonds_angstrom": {"Si80": 2.383, "Ge75": 2.427, "Ge91": 2.576}, "bond_angles_degrees": [102.0, 102.7, 103.7], "iao_charge": -0.07, "iao_charge_in_the_clean_stack": -0.03}], "distances_across_the_defect_angstrom": {"Si104–Ge103": 2.58, "Si87–Ge88": 3.31, "Si104–Si87": 3.43, "Si104–Ge88": 3.7, "Si87–Ge103": 3.77, "Ge103–Ge88": 3.9}, "new_bonds_angstrom": {"Ge103–Si104": 2.58}, "largest_move_of_a_host_atom_angstrom": {"within 5 Å": 0.9, "beyond": 0.49}, "localised_orbitals": [{"eV": 0.43, "spin": "both", "filling": 0.0, "share_on_the_near_atoms": 0.63, "largest_shares": {"Si87": 0.19, "Ge88": 0.17, "Ge91": 0.08, "Ge93": 0.06}}], "included_correction_for_periodic_images_eV": 0.0, "near_atoms_angstrom": {"Si104": [0.67, 1.08, 1.39], "Ge103": [-1.08, -0.78, 1.73], "Si87": [-1.14, 1.11, -1.52], "Ge88": [1.15, -1.27, -1.43], "O144": [0.0, 2.53, 1.85], "O196": [1.63, 0.58, 2.63], "Si89": [2.29, 2.16, -0.16], "Ge95": [-2.34, -2.39, 0.09], "Ge93": [-2.57, 2.49, -0.01], "Ge91": [2.73, -2.79, -0.07], "Si78": [-0.03, 2.53, -3.0], "Ge79": [-2.67, -0.02, -2.92], "Ge75": [2.68, -0.13, -2.93], "Si80": [0.04, -2.84, -2.84], "Si105": [-2.9, 0.34, 2.83], "Si101": [-1.0, 3.74, 1.33], "Si131": [2.37, -0.66, 3.38], "Si125": [-0.24, -2.21, 3.57]}}, "change of HSE06's formation energy in a cell of twice the area, eV": 0.28, "higher_forms_without_the_electronic_search": {"r²SCAN": [{"eV_higher": 0.42, "net_spin_moment_mu_B": 0, "new_bonds_angstrom": {"Si89–O144": 1.65, "Ge103–Si104": 2.56}, "broken_bonds_angstrom": {"Si89–Si104": 3.13, "Si101–O144": 3.35}}, {"eV_higher": 0.9, "net_spin_moment_mu_B": 0, "new_bonds_angstrom": {"Si87–Si104": 2.34, "Si89–O196": 1.66, "Ge103–Si104": 2.47}, "broken_bonds_angstrom": {"Ge86–Si89": 3.75, "Si104–O196": 2.99}}, {"eV_higher": 1.34, "net_spin_moment_mu_B": 0, "new_bonds_angstrom": {"Si104–O197": 1.93}}]}}, {"charge": "−1", "formation_energy_eV": {"HSE06": 2.2, "HISS": 2.78, "r²SCAN": 1.94}, "in_HSE06": {"net_spin_moment_mu_B": 1, "atoms": [{"atom": "Si104", "bonds_angstrom": {"O196": 1.66, "O144": 1.669, "Si89": 2.468, "Ge103": 2.567}, "bond_angles_degrees": [93.2, 94.2, 101.4, 105.6, 107.4, 149.7], "iao_charge": 0.99, "iao_charge_in_the_clean_stack": 1.02}, {"atom": "Si87", "bonds_angstrom": {"Si78": 2.337, "Ge79": 2.372, "Ge93": 2.453}, "bond_angles_degrees": [99.5, 104.9, 110.2], "iao_charge": -0.1, "iao_charge_in_the_clean_stack": 0.04}, {"atom": "Ge103", "bonds_angstrom": {"Si105": 2.399, "Si125": 2.475, "Si104": 2.567, "Ge95": 2.61}, "bond_angles_degrees": [100.3, 102.6, 104.0, 106.2, 107.3, 132.0], "iao_charge": -0.27, "iao_charge_in_the_clean_stack": -0.24}, {"atom": "Ge88", "bonds_angstrom": {"Si80": 2.402, "Ge75": 2.452, "Ge91": 2.536}, "bond_angles_degrees": [97.4, 100.0, 101.0], "iao_charge": -0.17, "iao_charge_in_the_clean_stack": -0.03}], "distances_across_the_defect_angstrom": {"Si104–Ge103": 2.57, "Si104–Si87": 3.27, "Si87–Ge88": 3.39, "Si104–Ge88": 3.51, "Si87–Ge103": 3.69, "Ge103–Ge88": 3.76}, "new_bonds_angstrom": {"Ge103–Si104": 2.57}, "largest_move_of_a_host_atom_angstrom": {"within 5 Å": 0.93, "beyond": 0.52}, "hirshfeld_spins": {"Si87": 0.25, "Ge88": 0.16, "Ge91": 0.08, "Ge93": 0.07}, "hyperfine_couplings_MHz": [{"atom": "Si87", "isotope": "Si-29", "isotropic": -305.0, "principal_values": [-367.9, -275.4, -271.6]}, {"atom": "Ge88", "isotope": "Ge-73", "isotropic": -170.1, "principal_values": [-183.3, -164.7, -162.5]}, {"atom": "Ge91", "isotope": "Ge-73", "isotropic": -32.1, "principal_values": [-42.5, -27.1, -26.8]}, {"atom": "Si81", "isotope": "Si-29", "isotropic": -2.8, "principal_values": [-17.6, 4.4, 4.7]}], "localised_orbitals": [{"eV": -0.49, "spin": "down", "filling": 1.0, "share_on_the_near_atoms": 0.5, "largest_shares": {"Ge88": 0.15, "Si87": 0.1, "Ge75": 0.04, "Si80": 0.04}}, {"eV": 0.2, "spin": "up", "filling": 1.0, "share_on_the_near_atoms": 0.59, "largest_shares": {"Si87": 0.17, "Ge88": 0.15, "Ge91": 0.08, "Ge93": 0.06}}, {"eV": 0.89, "spin": "down", "filling": 0.0, "share_on_the_near_atoms": 0.63, "largest_shares": {"Si87": 0.2, "Ge88": 0.14, "Ge91": 0.07, "Ge93": 0.06}}], "included_correction_for_periodic_images_eV": 0.02, "near_atoms_angstrom": {"Si104": [0.64, 1.06, 1.3], "Ge88": [1.16, -1.27, -1.27], "Ge103": [-1.1, -0.79, 1.7], "Si87": [-1.17, 1.19, -1.42], "O196": [1.6, 0.56, 2.55], "O144": [-0.04, 2.5, 1.81], "Si89": [2.29, 2.15, -0.18], "Ge95": [-2.34, -2.4, 0.06], "Ge93": [-2.64, 2.56, -0.01], "Ge79": [-2.63, 0.03, -2.88], "Si78": [-0.07, 2.54, -2.98], "Ge75": [2.65, -0.19, -2.89], "Si80": [0.11, -2.81, -2.8], "Ge91": [2.77, -2.84, -0.1], "Si105": [-2.9, 0.34, 2.8], "Si101": [-1.02, 3.74, 1.31], "Si131": [2.35, -0.66, 3.32], "Si125": [-0.25, -2.2, 3.55]}}, "change of HSE06's formation energy in a cell of twice the area, eV": 0.14, "higher_forms_without_the_electronic_search": {"r²SCAN": [{"eV_higher": 0.38, "net_spin_moment_mu_B": 1, "new_bonds_angstrom": {"Ge88–Si104": 2.42, "Si89–O144": 1.68, "Ge103–Si104": 2.46}, "broken_bonds_angstrom": {"Si83–Si89": 3.51, "Si104–O144": 3.04}}, {"eV_higher": 0.57, "net_spin_moment_mu_B": 1, "new_bonds_angstrom": {"Si89–O144": 1.65, "Ge103–Si104": 2.56}, "broken_bonds_angstrom": {"Si89–Si104": 3.14, "Si101–O144": 3.38}}, {"eV_higher": 0.78, "net_spin_moment_mu_B": 1, "new_bonds_angstrom": {"Si87–Si104": 2.35, "Si89–O196": 1.67, "Ge103–Si104": 2.48}, "broken_bonds_angstrom": {"Ge86–Si89": 3.55, "Si104–O196": 2.99}}]}}, {"charge": "−2", "formation_energy_eV": {"HSE06": 2.88, "HISS": 3.73, "r²SCAN": 2.43}, "in_HSE06": {"net_spin_moment_mu_B": 0, "atoms": [{"atom": "Si104", "bonds_angstrom": {"O144": 1.702, "O196": 1.712, "Si89": 2.446, "Ge103": 2.564}, "bond_angles_degrees": [87.4, 93.5, 94.3, 99.9, 105.9, 160.0], "iao_charge": 0.91, "iao_charge_in_the_clean_stack": 1.02}, {"atom": "Si87", "bonds_angstrom": {"Si78": 2.365, "Ge79": 2.42, "Ge93": 2.422}, "bond_angles_degrees": [93.9, 101.7, 110.9], "iao_charge": -0.12, "iao_charge_in_the_clean_stack": 0.04}, {"atom": "Ge103", "bonds_angstrom": {"Si105": 2.393, "Si125": 2.461, "Si104": 2.564, "Ge95": 2.574}, "bond_angles_degrees": [100.1, 104.1, 104.9, 106.3, 112.2, 125.8], "iao_charge": -0.27, "iao_charge_in_the_clean_stack": -0.24}, {"atom": "Ge88", "bonds_angstrom": {"Si80": 2.418, "Ge75": 2.474, "Ge91": 2.488}, "bond_angles_degrees": [93.8, 97.8, 99.9], "iao_charge": -0.23, "iao_charge_in_the_clean_stack": -0.03}], "distances_across_the_defect_angstrom": {"Si104–Ge103": 2.56, "Si104–Si87": 2.74, "Si104–Ge88": 3.22, "Si87–Ge88": 3.43, "Si87–Ge103": 3.57, "Ge103–Ge88": 3.7}, "new_bonds_angstrom": {"Ge103–Si104": 2.56}, "largest_move_of_a_host_atom_angstrom": {"within 5 Å": 1.02, "beyond": 0.6}, "localised_orbitals": [{"eV": -0.17, "spin": "both", "filling": 1.0, "share_on_the_near_atoms": 0.54, "largest_shares": {"Ge88": 0.12, "Si87": 0.09, "Ge103": 0.05, "Si104": 0.04}}, {"eV": 0.43, "spin": "both", "filling": 1.0, "share_on_the_near_atoms": 0.61, "largest_shares": {"Ge88": 0.15, "Si87": 0.14, "Ge91": 0.08, "Ge93": 0.07}}], "included_correction_for_periodic_images_eV": 0.1, "near_atoms_angstrom": {"Si104": [0.49, 1.01, 1.0], "Si87": [-1.11, 1.27, -1.21], "Ge88": [1.19, -1.28, -1.15], "Ge103": [-1.16, -0.83, 1.67], "O196": [1.5, 0.46, 2.26], "O144": [-0.1, 2.44, 1.7], "Si89": [2.3, 2.16, -0.19], "Ge95": [-2.37, -2.43, 0.06], "Ge79": [-2.53, 0.07, -2.76], "Ge93": [-2.72, 2.61, 0.0], "Si78": [-0.06, 2.55, -2.91], "Ge75": [2.65, -0.21, -2.84], "Si80": [0.17, -2.79, -2.75], "Si131": [2.25, -0.66, 3.14], "Ge91": [2.8, -2.89, -0.15], "Si105": [-2.93, 0.32, 2.8], "Si101": [-1.05, 3.72, 1.28], "Si125": [-0.31, -2.22, 3.51]}}, "change of HSE06's formation energy in a cell of twice the area, eV": 0.02, "higher_forms_without_the_electronic_search": {"r²SCAN": [{"eV_higher": 0.37, "net_spin_moment_mu_B": 0, "new_bonds_angstrom": {"Ge88–Si104": 2.43, "Si89–O144": 1.7, "Ge103–Si104": 2.48}, "broken_bonds_angstrom": {"Si83–Si89": 3.16, "Si104–O144": 3.02}}, {"eV_higher": 0.59, "net_spin_moment_mu_B": 0, "new_bonds_angstrom": {"Si87–Si104": 2.36, "Si89–O196": 1.68, "Ge103–Si104": 2.5}, "broken_bonds_angstrom": {"Ge86–Si89": 3.24, "Si104–O196": 2.97}}, {"eV_higher": 1.85, "net_spin_moment_mu_B": 0, "new_bonds_angstrom": {"Ge69–Si87": 2.55, "Si78–Si89": 2.47, "Ge103–Si104": 2.6}, "broken_bonds_angstrom": {"Ge69–Si78": 3.47}}]}}], "charges_tried_and_not_held": {"r²SCAN": {"−3": "an electron lay in the stack's own empty states, wholly or in part", "−4": "an electron lay in the stack's own empty states, wholly or in part"}}, "agreement_of_the_functionals": {"formation_energies_of_one_sign": "3 of 3"}, "run_times": ["r²SCAN relaxation in our DFT code (208 atoms): 57 s on 16 vCPUs (AMD EPYC).", "search of the defect's forms with the learned potential PET-MAD, 2 runs (207 atoms): 206 to 310 s each on 16 vCPUs (AMD EPYC, Intel Xeon).", "r²SCAN single point with a search for lower states in our DFT code (208 atoms): 113 s on 16 vCPUs (AMD EPYC).", "r²SCAN rough single points on the proposed forms in our DFT code, 8 runs (207 atoms): 94 to 137 s each on 16 vCPUs (AMD EPYC 9755, Intel Xeon Platinum 8488C).", "r²SCAN relaxation in our DFT code, 44 runs (207 to 208 atoms): 11 to 35 s each on one H100.", "relaxations with a learned potential, and not DFT, 6 runs (207 atoms): 3 to 11 s each on one shared H100.", "r²SCAN single point with a search for lower states in our DFT code, 3 runs (207 atoms): 13 to 14 s each on one H100.", "HSE06 relaxation in our DFT code (208 atoms): 292 s on 16 vCPUs (AMD EPYC).", "HSE06 single point with a search for lower states in our DFT code (208 atoms): 31 s on one H200.", "HSE06 relaxation in our DFT code, 6 runs (207 to 415 atoms): 16 to 76 s each on one H100.", "HSE06 single point with a search for lower states in our DFT code, 7 runs (207 atoms): 33 to 49 s each on one H100.", "HISS single point with a search for lower states in our DFT code, 4 runs (207 to 208 atoms): 47 to 64 s each on one H100.", "TASK single point with a search for lower states in our DFT code, 3 runs (207 atoms): 13 to 15 s each on one H100.", "TASK single point with a search for lower states in our DFT code (208 atoms): 99 s on 16 vCPUs (AMD EPYC).", "HSE06 relaxation in our DFT code (416 atoms): 37 s on one H200."]}